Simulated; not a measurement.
{"formula": "Ca2Mg5Si8O22F2", "space_group": "C2/m", "property": "orbital make-up of the electronic states", "method": {"name": "r²SCAN, with Löwdin's projections of the states", "program": "our DFT code", "known_error": "In our tests on 61 crystals, our DFT code and VASP agreed within 0.05 eV on a centre and 1 point on a share nine times in ten, but another choice of orbitals often changes a share by 10 to 60% of itself, and typically moves a centre by 0.1 eV, or by 0.3 for an early metal's d and 0.7 for a metal's p."}, "notes": ["Our DFT code projects the states on free atoms' orbitals, made orthogonal by Löwdin's method, and our own script averages over energy, so counts and shares are approximate.", "A shell's centre is the mean energy of the middle 80% of its filled states, over all its element's atoms, and its marks are the means around their 10% and 90% points. Its count includes its share of the bonds, so a formally empty shell has one too.", "What a shell has below the lowest energy that is counted, as in the 2s bands of N, O and F, is left out, so its count can be short.", "Energies are from the valence-band top, and states are counted down to −12 eV. A shell may have gaps between its marks, so its centre is a mean and needn't be a level. Weight in a distant band can pull a mark far out, and the centre too.", "The shares of the highest filled and the lowest empty state are means over any states that are degenerate with them. Those within 0.3 eV can differ, since a flatter band nearby can outweigh that state.", "The empty d shell of Ca is projected on for the shares, and not for the counts.", "The d shell of Ca is wide enough to take in part of the neighbours' states, so its weight in the filled states can be too high.", "The remaining notes are on the crystal's structure and ground state.", "The gap in r²SCAN is typically 20 to 30% too narrow, by our tests."], "caution": "Some of these results are doubtful; see the notes after them.", "values": {"filled_shells": {"Si 3p": {"electrons_per_atom": 0.9, "centre_eV": -4.52, "lower_mark_eV": -6.9, "upper_mark_eV": -2.1}, "O 2p": {"electrons_per_atom": 5.3, "centre_eV": -2.64, "lower_mark_eV": -6.0, "upper_mark_eV": -0.7}, "F 2p": {"electrons_per_atom": 5.8, "centre_eV": -3.38, "lower_mark_eV": -4.6, "upper_mark_eV": -2.2}}, "shares_within_0.3_eV_of_the_valence_band_top_percent": {"O 2p": 96, "Si 3p": 1, "Ca 3d": 1, "the rest": 2}, "shares_within_0.3_eV_of_the_conduction_band_bottom_percent": {"Si 3p": 3, "O 2p": 3, "Ca 3d": 2, "the rest": 92}, "shares_of_the_highest_filled_state_percent": {"O 2p": 96, "Si 3p": 2, "the rest": 2}, "shares_of_the_lowest_empty_state_percent": {"Ca 3d": 2, "Si 3p": 2, "O 2p": 1, "the rest": 95}}, "structure": {"cell": {"a": 9.82, "b": 17.998, "c": 5.268, "beta": 104.65}, "sites": [["Ca", "4g", 0, 0.2779, 0], ["Mg", "2c", 0, 0, 0.5], ["Mg", "4g", 0, 0.0883, 0], ["Mg", "4h", 0, 0.1762, 0.5], ["Si", "8j", 0.2111, 0.3289, 0.6957], ["Si", "8j", 0.218, 0.4163, 0.2029], ["O", "4i", 0.3405, 0, 0.7926], ["O", "8j", 0.1124, 0.0848, 0.718], ["O", "8j", 0.1185, 0.1698, 0.2244], ["O", "8j", 0.1354, 0.2512, 0.7081], ["O", "8j", 0.1527, 0.3647, 0.3989], ["O", "8j", 0.1551, 0.3807, 0.9117], ["F", "4i", 0.1017, 0, 0.2121]], "relaxed_in": "r²SCAN", "starting_structure": "a measured one from the Crystallography Open Database"}, "ground_state": {"method": "r²SCAN", "program": "our DFT code", "energy_above_hull_meV_per_atom": 0, "magnetic_order": "none"}, "notes_on_the_results": {"notes": ["The rest of the states lies in shells that aren't named, such as most elements' outer s, or in no orbital, as between the atoms. At the conduction-band bottom it is so large that the named shells are a poor description. Most metals' empty p shells aren't projected on, so their neighbours' counts and shares take in part of that weight."]}, "run_times": {"this_property": ["Our DFT code, r²SCAN single point with density of states, 2 runs (39 atoms, 45 k-points, 539-point k-mesh for the density of states): 78 to 84 s each on 16 vCPUs (AMD EPYC).", "Of these, the runs added for the analysis of the shells (methods run: r²SCAN) used 21 vCPU-minutes.", "Of these, the runs added for the analysis of the band edges (methods run: r²SCAN) used 22 vCPU-minutes.", "A calculation may also rest on runs that weren't added for it."]}}